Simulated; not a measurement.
{"formula": "NaFe3V3O12", "space_group": "P1", "property": "magnetic ordering temperature, exchange couplings and magnons", "method": {"name": "r²SCAN+U (U = 2.5 eV on Fe and 1 eV on V) fit to collinear orders' energies, with a classical Monte Carlo", "program": "The DFT code and UppASD 6.0.2", "known_error": "On oxides and fluorides with a U it was mostly too low, and came within a quarter of the measured ordering temperature for 7 of 9 in our first test but only 1 of 11 in a second, where it gave 0.1 to 2 times the measured one, and it was far too high for a ferromagnetic iodide."}, "notes": ["These values belong to the calculated collinear order, which may well not be the real one, and another order would have others.", "The couplings are from the energies of collinear orders, with the relaxed crystal held. 121 runs were made, in cells of up to 76 atoms. The k-meshes have 24 to 45 points.", "The model leaves out anisotropy, which can hold a collinear order against a small gain.", "The Curie–Weiss temperature is much rougher than an ordering temperature, and can have the wrong sign where couplings compete.", "A coupling's neighbours are the number of such pairs that an atom of its first site has, on average.", "With a U the couplings and magnons may still be too strong. Classical spins order too low, which can hide that in the temperature.", "An element's sites are numbered as they come in the structure.", "The remaining notes are on the crystal's structure and ground state.", "In our tests on oxides, the gap in r²SCAN with a U missed measured ones by 0.5 eV on average, and was about as often too wide as too narrow.", "r²SCAN+U can choose the wrong magnetic order, or give one to a crystal that really has none."], "caution": "Some of these results are doubtful; see the notes after them.", "structure": {"cell": {"a": 6.787, "b": 8.186, "c": 9.853, "alpha": 105.84, "beta": 104.81, "gamma": 101.88}, "sites": [["Na", "1a", -0.0124, -0.0035, -0.0015], ["Na", "1a", 0.4568, 0.9573, 0.9029], ["Fe", "1a", 0.1317, 0.5301, 0.8389], ["Fe", "1a", 0.2375, 0.2064, 0.6532], ["Fe", "1a", 0.4727, 0.2663, 0.4294], ["Fe", "1a", 0.5611, 0.6828, 0.4669], ["Fe", "1a", 0.7846, 0.743, 0.2422], ["Fe", "1a", 0.8919, 0.421, 0.0504], ["V", "1a", 0.1131, 0.7642, 0.5738], ["V", "1a", 0.2806, 0.8103, 0.1868], ["V", "1a", 0.3968, 0.3813, 0.115], ["V", "1a", 0.622, 0.5612, 0.7785], ["V", "1a", 0.7436, 0.1423, 0.7115], ["V", "1a", 0.9211, 0.1941, 0.3201], ["O", "1a", 0.0291, 0.6882, 0.1844], ["O", "1a", 0.0955, 0.6525, 0.6919], ["O", "1a", 0.1695, 0.2409, 0.4613], ["O", "1a", 0.1816, 0.4471, 0.0316], ["O", "1a", 0.2164, 0.9897, 0.685], ["O", "1a", 0.2571, 0.7883, 0.0089], ["O", "1a", 0.2806, 0.71, 0.4872], ["O", "1a", 0.3185, 0.0265, 0.2768], ["O", "1a", 0.3368, 0.1696, 0.0267], ["O", "1a", 0.3884, 0.4436, 0.7965], ["O", "1a", 0.4273, 0.4109, 0.3005], ["O", "1a", 0.5027, 0.7491, 0.2685], ["O", "1a", 0.5227, 0.1979, 0.6128], ["O", "1a", 0.5915, 0.5204, 0.5896], ["O", "1a", 0.6455, 0.4919, 0.1041], ["O", "1a", 0.6659, 0.7727, 0.8659], ["O", "1a", 0.7042, 0.9301, 0.6309], ["O", "1a", 0.7414, 0.2443, 0.4002], ["O", "1a", 0.7582, 0.1739, 0.8957], ["O", "1a", 0.839, 0.971, 0.2165], ["O", "1a", 0.8324, 0.4977, 0.8695], ["O", "1a", 0.8653, 0.7263, 0.4353], ["O", "1a", 0.9477, 0.3033, 0.2003], ["O", "1a", 0.9877, 0.2522, 0.7038]], "relaxed_in": "r²SCAN+U (U = 2.5 eV on Fe and 1 eV on V)", "starting_structure": "a measured one from the Crystallography Open Database"}, "values": {"curie_temperature_K": null, "mean_field_temperature_K": null, "curie_weiss_temperature_K": -5.9, "model_keeps_the_order": false, "magnon_bandwidth_meV": null, "mean_spins_with_what_they_induce_μB": {"Fe1": 4.0, "Fe2": 5.0, "Fe3": 5.0, "Fe4": 4.0, "Fe5": 5.0, "Fe6": 5.0}, "chief_couplings": [{"pair": "Fe4–Fe5", "distance_Å": 3.07, "neighbours": 1, "spins": "parallel", "J_meV": 14.6}, {"pair": "Fe4–Fe5", "distance_Å": 5.35, "neighbours": 1, "spins": "parallel", "J_meV": 3.4}, {"pair": "Fe1–Fe2", "distance_Å": 3.11, "neighbours": 1, "spins": "parallel", "J_meV": 4.7}, {"pair": "Fe1–Fe2", "distance_Å": 5.68, "neighbours": 1, "spins": "parallel", "J_meV": -0.9}, {"pair": "Fe1–Fe2", "distance_Å": 6.25, "neighbours": 1, "spins": "parallel", "J_meV": -1.8}, {"pair": "Fe2–Fe3", "distance_Å": 3.12, "neighbours": 1, "spins": "opposed", "J_meV": -5.9}, {"pair": "Fe2–Fe3", "distance_Å": 5.28, "neighbours": 1, "spins": "opposed", "J_meV": -0.32}, {"pair": "Fe2–Fe3", "distance_Å": 7.26, "neighbours": 1, "spins": "opposed", "J_meV": -0.09}, {"pair": "Fe5–Fe6", "distance_Å": 3.13, "neighbours": 1, "spins": "opposed", "J_meV": -5.1}, {"pair": "Fe5–Fe6", "distance_Å": 5.66, "neighbours": 1, "spins": "opposed", "J_meV": -0.17}, {"pair": "Fe5–Fe6", "distance_Å": 6.3, "neighbours": 1, "spins": "opposed", "J_meV": -1.1}, {"pair": "Fe1–Fe6", "distance_Å": 3.15, "neighbours": 1, "spins": "parallel", "J_meV": 6.0}, {"pair": "Fe1–Fe6", "distance_Å": 5.4, "neighbours": 1, "spins": "parallel", "J_meV": -0.29}, {"pair": "Fe3–Fe4", "distance_Å": 3.24, "neighbours": 1, "spins": "parallel", "J_meV": -1.0}, {"pair": "Fe3–Fe4", "distance_Å": 5.03, "neighbours": 1, "spins": "parallel", "J_meV": 0.12}, {"pair": "Fe2–Fe5", "distance_Å": 4.55, "neighbours": 1, "spins": "opposed", "J_meV": -3.2}, {"pair": "Fe2–Fe5", "distance_Å": 7.05, "neighbours": 1, "spins": "opposed", "J_meV": -0.11}, {"pair": "Fe2–Fe5", "distance_Å": 7.35, "neighbours": 1, "spins": "opposed", "J_meV": -0.06}, {"pair": "Fe2–Fe6", "distance_Å": 4.72, "neighbours": 1, "spins": "parallel", "J_meV": -1.5}, {"pair": "Fe2–Fe6", "distance_Å": 5.15, "neighbours": 1, "spins": "parallel", "J_meV": -0.6}, {"pair": "Fe2–Fe6", "distance_Å": 6.64, "neighbours": 1, "spins": "parallel", "J_meV": -0.6}, {"pair": "Fe1–Fe5", "distance_Å": 4.74, "neighbours": 1, "spins": "opposed", "J_meV": -0.46}, {"pair": "Fe1–Fe5", "distance_Å": 5.2, "neighbours": 1, "spins": "opposed", "J_meV": 0.32}, {"pair": "Fe1–Fe5", "distance_Å": 6.58, "neighbours": 1, "spins": "opposed", "J_meV": -0.7}, {"pair": "Fe1–Fe3", "distance_Å": 4.79, "neighbours": 1, "spins": "opposed", "J_meV": -1.1}, {"pair": "Fe1–Fe3", "distance_Å": 5.33, "neighbours": 1, "spins": "opposed", "J_meV": 0.6}, {"pair": "Fe1–Fe3", "distance_Å": 6.62, "neighbours": 1, "spins": "opposed", "J_meV": -1.2}, {"pair": "Fe1–Fe3", "distance_Å": 6.78, "neighbours": 1, "spins": "opposed", "J_meV": -0.11}, {"pair": "Fe4–Fe6", "distance_Å": 4.87, "neighbours": 1, "spins": "opposed", "J_meV": -0.5}, {"pair": "Fe4–Fe6", "distance_Å": 6.59, "neighbours": 1, "spins": "opposed", "J_meV": -0.8}, {"pair": "Fe3–Fe5", "distance_Å": 5.06, "neighbours": 1, "spins": "parallel", "J_meV": -0.6}, {"pair": "Fe3–Fe5", "distance_Å": 5.16, "neighbours": 1, "spins": "parallel", "J_meV": 0.21}, {"pair": "Fe2–Fe4", "distance_Å": 5.08, "neighbours": 1, "spins": "opposed", "J_meV": -0.09}, {"pair": "Fe2–Fe4", "distance_Å": 5.11, "neighbours": 1, "spins": "opposed", "J_meV": 1.8}, {"pair": "Fe2–Fe4", "distance_Å": 5.31, "neighbours": 1, "spins": "opposed", "J_meV": 0.7}, {"pair": "Fe1–Fe4", "distance_Å": 5.22, "neighbours": 1, "spins": "opposed", "J_meV": 0.13}, {"pair": "Fe1–Fe4", "distance_Å": 5.47, "neighbours": 1, "spins": "opposed", "J_meV": -0.15}, {"pair": "Fe1–Fe4", "distance_Å": 5.78, "neighbours": 1, "spins": "opposed", "J_meV": -0.28}, {"pair": "Fe1–Fe4", "distance_Å": 6.66, "neighbours": 1, "spins": "opposed", "J_meV": 0.22}, {"pair": "Fe3–Fe6", "distance_Å": 5.31, "neighbours": 1, "spins": "opposed", "J_meV": -0.8}, {"pair": "Fe3–Fe6", "distance_Å": 5.49, "neighbours": 1, "spins": "opposed", "J_meV": -0.7}, {"pair": "Fe3–Fe6", "distance_Å": 5.7, "neighbours": 1, "spins": "opposed", "J_meV": -1.2}, {"pair": "Fe3–Fe6", "distance_Å": 6.67, "neighbours": 1, "spins": "opposed", "J_meV": -0.16}, {"pair": "Fe3–Fe3", "distance_Å": 6.79, "neighbours": 2, "spins": "parallel", "J_meV": -0.6}, {"pair": "Fe4–Fe4", "distance_Å": 6.79, "neighbours": 2, "spins": "parallel", "J_meV": 0.47}, {"pair": "Fe5–Fe5", "distance_Å": 6.79, "neighbours": 2, "spins": "parallel", "J_meV": -0.41}]}, "ground_state": {"method": "r²SCAN+U", "program": "dft", "energy_above_hull_meV_per_atom": 13, "magnetic_order": "ferrimagnetic", "kind_of_order_is_decided_in_this_method": false}, "notes_on_the_results": {"notes": ["They are fitted to E = −Σ J e·e over pairs of unit vectors, so a positive J favours parallel spins. There are 64 couplings, out to 7.4 Å, which take in those of longer bonds. Of the couplings, 18 are too small to tell from none, and taken as none. The fit misses the energies by 0.04 meV per spin, where those energies span 15 meV per spin.", "All of one atom's couplings add up to: Fe1 +10.6, Fe2 +6.62, Fe3 +8.52, Fe4 +17.0, Fe5 +27.4, Fe6 +13.5 meV. In such a sum each counts as positive where it favours this order. In the model, parallel spins lie 6.8 meV per spin above this order, with the structure held.", "Cooled in UppASD, the model ends in a spiral or canted state, 0.25 meV per spin below this order. That gain is 3.5% of the cooled state's energy. In that state the Fe2–Fe5 pairs at 4.55 Å that are opposed in this order have a mean cosine of −0.43, and the Fe1–Fe2 pairs at 6.25 Å that are parallel in this order have a mean cosine of −0.55.", "In a classical Monte Carlo (UppASD) the cooled state orders at 21 K, against 77 K in mean field. Since that state isn't the collinear order that was calculated, neither of its temperatures is given as a value.", "With the same couplings, quantum spins that all had one S would have mean-field and Curie–Weiss temperatures (S + 1)/S times as large as these classical ones. But the model's moments differ in size, and if the real spins do too, no such factor holds.", "The remaining notes are on the crystal's structure and ground state.", "Started from a learned potential's guess instead, DFT relaxes the crystal into another form, with space group P1 and 12.67 Å³ per atom, which is 9 meV per atom lower, and which the energy above the hull doesn't count."]}, "run_times": {"this_property": ["r²SCAN+U single point, 121 runs (spin-polarised): from 56 s (38 atoms, 45 k-points) to 5.5 min (76 atoms, 3×3×3 k-mesh) on 16 vCPUs, summing to 5.4 h.", "UppASD, classical Heisenberg Monte Carlo temperature scan with the model's ground state (6 spins and 46 couplings per cell, supercells of some thousands of spins): 27 s on 16 vCPUs (AMD EPYC).", "Together these used 86 vCPU-hours."]}}